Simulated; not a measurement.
{"formula": "(NH4)2TiF5", "space_group": "Pnma", "property": "electric field gradients and quadrupole couplings", "method": {"name": "r²SCAN+U+rVV10 (U = 1.4 eV on Ti)", "program": "dft", "known_error": "In our tests on 74 crystals, none a known magnet or with a U, 83 quadrupole couplings lay typically 10% from the measured ones, but small ones can be far off, and in four salts with nearly degenerate d orbitals Fe's Mössbauer splittings were mostly 1.6 to 3 times too large."}, "notes": ["The gradients are for atoms at rest. Vzz is the tensor's principal value of largest size. A coupling is the size of eQVzz/h, for the isotope's tabulated quadrupole moment Q (Stone, IAEA, INDC(NDS)-0833, 2021). A site's number counts its element's sites in the structure's order.", "The gradients are those of the magnetic state, whose order, uneven filling of the orbitals or slight distortion can give a site a gradient or an asymmetry that the structure's symmetry forbids. Where it makes a site's atoms differ, the largest is given. An NQR line leaves out the hyperfine field of that order, which would split it.", "Our tests had no ²H, and no ¹⁴N in a molecule. Where water or a CH₃, NH₃ or NH₄ group turns, a measured coupling is an average, and can be far smaller.", "The remaining notes are on the crystal's structure and ground state.", "r²SCAN+U+rVV10 can choose the wrong magnetic order, or give one to a crystal that really has none.", "A U can give moments to a compound with one d electron that really has none, as it does the metal SrVO₃, and VO₂, whose ions really pair."], "caution": "Some of these results are doubtful; see the notes after them.", "values": {"sites": {"N1": {"Vzz_1e21_V_per_m2": 0.37, "asymmetry": 0.78, "Vzz_axis": "towards a neighbouring H", "isotope": "14N", "quadrupole_coupling_size_MHz": 0.183, "highest_NQR_line_MHz": 0.172}, "N2": {"Vzz_1e21_V_per_m2": 0.65, "asymmetry": 0.98, "isotope": "14N", "quadrupole_coupling_size_MHz": 0.319, "highest_NQR_line_MHz": 0.318}, "H1": {"Vzz_1e21_V_per_m2": 2.86, "asymmetry": 0.09, "isotope": "2H", "quadrupole_coupling_size_MHz": 0.197, "highest_NQR_line_MHz": 0.152}, "H2": {"Vzz_1e21_V_per_m2": 3.15, "asymmetry": 0.02, "isotope": "2H", "quadrupole_coupling_size_MHz": 0.218, "highest_NQR_line_MHz": 0.164}, "H3": {"Vzz_1e21_V_per_m2": 3.15, "asymmetry": 0.03, "isotope": "2H", "quadrupole_coupling_size_MHz": 0.218, "highest_NQR_line_MHz": 0.165}, "H4": {"Vzz_1e21_V_per_m2": 3.11, "asymmetry": 0.07, "isotope": "2H", "quadrupole_coupling_size_MHz": 0.215, "highest_NQR_line_MHz": 0.165}, "H5": {"Vzz_1e21_V_per_m2": 2.79, "asymmetry": 0.04, "isotope": "2H", "quadrupole_coupling_size_MHz": 0.193, "highest_NQR_line_MHz": 0.146}, "H6": {"Vzz_1e21_V_per_m2": 3.04, "asymmetry": 0.02, "isotope": "2H", "quadrupole_coupling_size_MHz": 0.21, "highest_NQR_line_MHz": 0.159}, "Ti": {"Vzz_1e21_V_per_m2": -3.92, "asymmetry": 0.47, "isotope": "49Ti", "quadrupole_coupling_size_MHz": 23.4, "highest_NQR_line_MHz": 4.91}, "F1": {"Vzz_1e21_V_per_m2": 5.11, "asymmetry": 0.61}, "F2": {"Vzz_1e21_V_per_m2": -3.32, "asymmetry": 0.81}, "F3": {"Vzz_1e21_V_per_m2": 2.79, "asymmetry": 0.25}}}, "structure": {"cell": {"a": 6.081, "b": 7.645, "c": 11.296}, "sites": [["N", "4c", 0.0147, 0.25, 0.3585], ["N", "4c", 0.4498, 0.25, 0.796], ["H", "4c", 0.073, 0.25, 0.6415], ["H", "4c", 0.304, 0.25, 0.841], ["H", "4c", 0.3868, 0.25, 0.0829], ["H", "4c", 0.4552, 0.25, 0.2263], ["H", "8d", 0.0335, 0.6385, 0.2454], ["H", "8d", 0.1117, 0.1419, 0.3708], ["Ti", "4a", 0, 0, 0], ["F", "4c", 0.1204, 0.25, 0.9836], ["F", "8d", 0.1129, 0.5338, 0.8346], ["F", "8d", 0.2223, 0.0637, 0.5612]], "relaxed_in": "r²SCAN+U+rVV10 (U = 1.4 eV on Ti)", "starting_structure": "a measured one from the Crystallography Open Database"}, "ground_state": {"method": "r²SCAN+U+rVV10", "program": "dft", "energy_above_hull_meV_per_atom": 0, "magnetic_order": "ferromagnetic", "kind_of_order_is_decided_in_this_method": false}, "notes_on_the_results": {"notes": ["By Löwdin's projections, N1's p orbital along the axis of Vzz holds 1.40 electrons, and the two across it 1.41 each on average; N2's p orbital along the axis of Vzz holds 1.40 electrons, and the two across it 1.42 each on average. These counts move charge from anions to cations, so they compare only between sites with like neighbours, and to about 0.03 electron. In our tests an imbalance of under 0.2 electron followed the gradient poorly.", "Where the asymmetry is near 1, Vzz's sign and axis say little.", "The remaining notes are on the crystal's structure and ground state.", "The magnetic order is undecided, since the lowest states are too close to rank with confidence.", "The electrons with a U may settle in several states, and this is the lowest that a search found in this cell."]}, "run_times": {"this_property": ["r²SCAN+U+rVV10 single point with electric field gradients (64 atoms, 72 k-points, spin-polarised): 51 s on 16 vCPUs (AMD EPYC).", "r²SCAN+U+rVV10 single point (64 atoms, 72 k-points, spin-polarised): 2.0 min on 16 vCPUs (AMD EPYC).", "Together these used 45 vCPU-minutes."]}}